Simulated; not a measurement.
{"formula": "Ba2AmTaO6", "space_group": "C2/m", "property": "magnetic ground state among collinear orders", "method": {"name": "r²SCAN", "program": "dft", "known_error": "On compounds of Ce, Yb and the actinides in our tests, it told rightly whether a magnet has a net moment or is an antiferromagnet in 29 of 41, and gave moments to 30 of 43 that have no magnetic order."}, "notes": ["The moments are spins alone, and a site's is that within a sphere whose radius is about 0.4 of its atom's shortest bond.", "The values with spin–orbit coupling rest on a further run, with no atom moved and the spins started along c. All the others leave it out.", "Nearly all the compounds of Am from which the hull is built are copies of like elements' compounds, so a missing competing phase is likelier than usual.", "A partly filled 5f shell has several states in r²SCAN, and a calculation can end in one that is up to 0.1 eV per atom above the lowest, with another gap and another ranking of the magnetic orders. In our tests against measurement, r²SCAN bound trivalent americium too weakly, by about 0.8 eV for each Am atom, and tetravalent by 0.4. So it can make americium divalent where it really isn't.", "The moments on americium are the spins alone, without the orbital moment. In trivalent americium, the usual kind, the orbital moment cancels the spin, so americium may really have no moment.", "r²SCAN puts the filled 5f levels of americium too high and the empty ones too low, so the real gap may be much wider than r²SCAN's, as it was by 1.5 to 2 eV in our tests of three dioxides.", "With spin–orbit coupling a gap in r²SCAN is usually too narrow, so it needn't be nearer the real one than the gap without."], "caution": "Some of these results are doubtful; see the notes after them.", "values": {"magnetic_order": "ferromagnetic", "kind_of_order_is_decided_in_this_method": false, "net_moment_μB_per_formula_unit": 6.0, "magnetisation_T": 0.45, "site_moments_μB": {"Am": 5.35}, "with_spin_orbit": {"sizes_of_spin_moments_μB": {"Am": 5.17}, "net_spin_moment_μB_per_formula_unit": 5.84}, "without_it_on_the_same_k_points": {"sizes_of_spin_moments_μB": {"Am": 5.35}, "net_spin_moment_μB_per_formula_unit": 6.0}, "list_of_orders": [{"order": "parallel spins", "energy_meV_per_magnetic_atom": 0}, {"order": "spins opposed in all of the Am–Am pairs at 5.99 Å, half at 6.04 Å, half at 6.07 Å and all at 6.10 Å", "energy_meV_per_magnetic_atom": 0.5}, {"order": "spins opposed in none of the Am–Am pairs at 5.99 Å, all at 6.04 Å, all at 6.07 Å and none at 6.10 Å", "energy_meV_per_magnetic_atom": 0.6}, {"order": "spins opposed in none of the Am–Am pairs at 5.99 Å, all at 6.04 Å, none at 6.07 Å and all at 6.10 Å", "energy_meV_per_magnetic_atom": 1.3}]}, "structure": {"cell": {"a": 10.499, "b": 5.994, "c": 6.104, "beta": 125.16}, "sites": [["Ba", "4i", 0.2477, 0, 0.7444], ["Am", "2a", 0, 0, 0], ["Ta", "2d", 0, 0.5, 0.5], ["O", "4i", 0.2714, 0, 0.2113], ["O", "8j", 0.0321, 0.2644, 0.3039]], "relaxed_in": "r²SCAN", "starting_structure": "a guess, made by putting other elements into another crystal's structure, with its cell estimated from like compounds, by learned potentials and a fit to DFT's volumes"}, "ground_state": {"method": "r²SCAN", "program": "dft", "energy_above_hull_meV_per_atom": 0}, "notes_on_the_results": {"notes": ["By their coarse meshes of k-points, the list's energies can be several meV off.", "The magnetic order is undecided, since the lowest states are too close to rank with confidence. One of them has opposed spins and no net moment, and the values are for another.", "This is the lowest state found from six collinear starts. The list's distances and energies, per Am, are from rougher runs with fewer k-points, on the structure relaxed from parallel spins. With the full k-points, and relaxed only where that promised a gain, the best other state lies 0.5 meV per Am higher. In the rougher runs, an opposed order at +2.4 meV per Am has a gap in r²SCAN that is 0.21 eV wider than parallel spins'. The list leaves out further states, from +2.3 up."]}}